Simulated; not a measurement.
{"formula": "Ag2As2O7", "space_group": "C2/m", "property": "band gap", "method": {"name": "HSE06, without phonons or spin–orbit coupling", "program": "dft", "known_error": "We have no test on such magnets, and in our tests on 44 magnetic insulators of 3d metals HSE06 missed the measured gap by 0.7 eV on average."}, "notes": ["Whether the gap is direct is judged in the zone of the magnetic cell, which is twice as large as the crystal's primitive cell and folds its bands.", "The remaining notes are on the crystal's structure and ground state.", "r²SCAN can choose the wrong magnetic order, or give one to a crystal that really has none."], "structure": {"cell": {"a": 7.48, "b": 8.988, "c": 4.812, "beta": 108.02}, "sites": [["Ag", "4g", 0, 0.3059, 0], ["As", "4i", 0.2061, 0, 0.4104], ["O", "2c", 0, 0, 0.5], ["O", "4i", 0.3799, 0, 0.7362], ["O", "8j", 0.2149, 0.1553, 0.2252]], "relaxed_in": "r²SCAN", "starting_structure": "a calculated one from the Alexandria database"}, "values": {"band_gap_eV": 2.05, "gap_type": "indirect", "least_direct_gap_eV": 2.16, "sizes_of_the_largest_moments_within_atomic_spheres_μB": {"Ag": 0.53}}, "ground_state": {"method": "r²SCAN", "program": "dft", "energy_above_hull_meV_per_atom": 51, "band_gap_eV": 0.58, "magnetic_order": "antiferromagnetic"}, "run_times": {"this_property": ["HSE06 single point with band energies (22 atoms, 24 k-points, bands at 6 k-points, spin-polarised): 49 s on 16 vCPUs (AMD EPYC)."]}}